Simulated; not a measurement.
{"formula": "Ba7In3N2", "space_group": "Cmmm", "property": "relaxed structure and formation energy", "method": {"name": "r²SCAN", "program": "dft", "known_error": "On alloys and other crystals with few anions or none in our tests, it missed measured formation enthalpies by 0.05 eV per atom and volumes by 1.5% on average. Its competing phases and elements may have used any of our builds. Put on one zero, their energies agreed within 0.13 meV per atom in nine of ten, but about one magnetic run in fifty ended in another state."}, "notes": ["A learned potential took the relaxation's first steps, and DFT finished it. No distortion of lower symmetry was looked for, except any that an order of spins or orbitals brings, so the crystal may be unstable against one.", "The hull is built from a list of measured and predicted phases of these elements, in the same method. Most of those were relaxed by a learned potential and then loosely by DFT, which in a few left the potential's cell as it was.", "The states at the Fermi level are averaged over about 0.1 eV.", "A label such as Ba1 counts that element's sites, in the structure's order.", "The formation energy is relative to bcc Ba, tetragonal In and N₂ molecules.", "Our list of phases has no other structure of this formula, so none was compared.", "r²SCAN can give a metal moments that are too large, or that the real one lacks, and can choose the wrong order."], "caution": "Some of these results are doubtful; see the notes after them.", "structure": {"cell": {"a": 5.371, "b": 27.588, "c": 5.674}, "sites": [["Ba", "2a", 0, 0, 0], ["Ba", "4i", 0, 0.1996, 0], ["Ba", "4i", 0, 0.4039, 0], ["Ba", "4j", 0, 0.1082, 0.5], ["In", "2c", 0.5, 0, 0.5], ["In", "4j", 0, 0.2868, 0.5], ["N", "4i", 0, 0.1097, 0]], "relaxed_in": "r²SCAN", "before_relaxation": {"source": "a calculated one from the Alexandria database", "space_group": "Cmmm", "cell": {"a": 5.54, "b": 27.682, "c": 5.674}, "sites": [["Ba", "2a", 0, 0, 0], ["Ba", "4i", 0, 0.1997, 0], ["Ba", "4i", 0, 0.4017, 0], ["Ba", "4j", 0, 0.1023, 0.5], ["In", "2c", 0.5, 0, 0.5], ["In", "4j", 0, 0.2885, 0.5], ["N", "4i", 0, 0.108, 0]]}}, "values": {"formation_energy_eV_per_atom": -0.564, "energy_above_hull_meV_per_atom": 35, "cohesive_energy_eV_per_atom": 3.15, "band_gap_eV": 0.0, "states_at_fermi_level_per_eV_per_atom": 0.42, "unenhanced_sommerfeld_coefficient_mJ_per_K2_per_mol_of_atoms": 0.99, "density_g_per_cm3": 5.27, "volume_Å3_per_atom": 35.03, "magnetic_order": "antiferromagnetic", "kind_of_order_is_decided_in_this_method": true, "net_moment_μB_per_formula_unit": 0.0, "dimensions_of_bonding": 3, "is_polar": false, "nearest_neighbours_Å": {"Ba–N": 2.48, "In–In": 3.37, "Ba–In": 3.72}, "neighbours": {"Ba1": "2 N at 3.03 Å (180° apart), 4 Ba at 3.77 Å and 4 In at 3.91 Å", "Ba2": "1 N at 2.48 Å, 6 In (2 at 3.72 and 4 at 3.92 Å) and 6 Ba (2 at 3.80, 2 at 3.86 and 2 at 3.92 Å)", "Ba3": "2 N at 2.71 Å (164° apart), 8 Ba (2 at 3.77 and 6 at 3.92 Å) and 4 In (2 at 3.88 and 2 at 4.30 Å)", "Ba4": "2 N at 2.84 Å (178° apart), 6 Ba (2 at 3.80 and 4 at 3.92 Å) and 4 In (2 at 3.95 and 2 at 4.01 Å)", "In1": "12 Ba (4 at 3.88, 4 at 3.91 and 4 at 4.01 Å) [cuboctahedron]", "In2": "2 In at 3.37 Å (106° apart) and 10 Ba at 3.72 to 4.30 Å", "N": "6 Ba at 2.48 to 3.03 Å [NBa₆ octahedron, uneven bonds, angles 82 to 98°]"}, "lowest_mixture_of_other_formulas": [{"formula": "Ba3InN", "space_group": "C2/m", "share_of_atoms": 0.744, "formation_energy_eV_per_atom": -0.602, "structure_is_from": "our own calculations"}, {"formula": "Ba6In5N", "space_group": "R-3c", "share_of_atoms": 0.215, "formation_energy_eV_per_atom": -0.629, "structure_is_from": "the Materials Project"}, {"formula": "Ba28In11", "space_group": "Imm2", "share_of_atoms": 0.041, "formation_energy_eV_per_atom": -0.395, "structure_is_by_analogy": true}], "energy_above_that_mixture_meV_per_atom": 35}, "notes_on_the_results": {"notes": ["In its magnetic order, a distortion strains the crystal by up to 0.5% and shifts atoms by up to 0.06 Å, which is averaged out in the structure that is given."]}, "run_times": {"relaxation_and_ground_state": ["The learned potential PET-MAD, first guess at the structure, which DFT may not use (12 atoms): 14 s on 4 vCPUs (AMD EPYC).", "r²SCAN single point, 3 runs (12 atoms): from 13 s (80 k-points, light settings) to 35 s (80 k-points, spin-polarised, light settings) on 4 vCPUs (AMD EPYC), summing to 74 s.", "r²SCAN single point, 8 runs (spin-polarised, light settings): from 10 s (12 atoms, 100 k-points) to 32 s (24 atoms, 70 k-points) on 16 vCPUs (AMD EPYC), summing to 2.9 min.", "r²SCAN relaxation, 5 runs (spin-polarised): from 28 s (12 atoms, 280 k-points, 2 steps) to 2.0 min (24 atoms, 48 k-points, 9 steps) on 16 vCPUs (AMD EPYC), summing to 4.5 min.", "r²SCAN single point with band energies (24 atoms, 120 k-points, bands at 117 k-points, spin-polarised): 2.6 min on 16 vCPUs (AMD EPYC).", "Together these used 2.8 vCPU-hours."]}}